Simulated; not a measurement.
{"formula": "C6H7ClN2O2", "space_group": "P-1", "property": "orbital make-up of the electronic states", "method": {"name": "r²SCAN+rVV10, with Löwdin's projections of the states", "program": "our DFT code", "known_error": "In our tests on 61 crystals, our DFT code and VASP agreed within 0.05 eV on a centre and 1 point on a share nine times in ten, but another choice of orbitals often changes a share by 10 to 60% of itself, and typically moves a centre by 0.1 eV, or by 0.3 for an early metal's d and 0.7 for a metal's p."}, "notes": ["Our DFT code projects the states on free atoms' orbitals, made orthogonal by Löwdin's method, and our own script averages over energy, so counts and shares are approximate.", "A shell's centre is the mean energy of the middle 80% of its filled states, over all its element's atoms, and its marks are the means around their 10% and 90% points. Its count includes its share of the bonds, so a formally empty shell has one too.", "Energies are from the valence-band top, and states are counted down to −12 eV. A shell may have gaps between its marks, so its centre is a mean and needn't be a level. Weight in a distant band can pull a mark far out, and the centre too.", "The shares of the highest filled and the lowest empty state are means over any states that are degenerate with them. Those within 0.3 eV can differ, since a flatter band nearby can outweigh that state.", "The rest of the states lies in shells that aren't named, such as most elements' outer s, or in no orbital, as between the atoms.", "The remaining notes are on the crystal's structure and ground state.", "In a crystal of molecules, the gap in r²SCAN+rVV10 was typically 35 to 45% narrower than by G₀W₀ in our tests."], "caution": "Some of these results are doubtful; see the notes after them.", "structure": {"cell": {"a": 6.831, "b": 6.682, "c": 8.981, "alpha": 102.81, "beta": 90.67, "gamma": 112.65}, "sites": [["C", "2i", 0.0013, 0.2651, 0.3188], ["C", "2i", 0.0549, 0.73, 0.8264], ["C", "2i", 0.0848, 0.2639, 0.0595], ["C", "2i", 0.1975, 0.2535, 0.3556], ["C", "2i", 0.2593, 0.2478, 0.5116], ["C", "2i", 0.328, 0.2453, 0.2414], ["H", "2i", 0.1036, 0.735, 0.1152], ["H", "2i", 0.1045, 0.7313, 0.5924], ["H", "2i", 0.1397, 0.2615, 0.8328], ["H", "2i", 0.2044, 0.7229, 0.859], ["H", "2i", 0.3721, 0.2403, 0.0149], ["H", "2i", 0.4783, 0.2313, 0.2586], ["H", "2i", 0.4733, 0.2157, 0.6316], ["O", "2i", 0.1523, 0.2666, 0.6178], ["O", "2i", 0.4408, 0.2212, 0.5241], ["N", "2i", 0.0424, 0.2699, 0.9167], ["N", "2i", 0.2702, 0.2491, 0.0993], ["Cl", "2i", 0.4447, 0.7967, 0.1557]], "relaxed_in": "r²SCAN+rVV10", "starting_structure": "a measured one from the Crystallography Open Database"}, "values": {"filled_shells": {"C 2p": {"electrons_per_atom": 2.5, "centre_eV": -5.39, "lower_mark_eV": -9.6, "upper_mark_eV": -1.6}, "H 1s": {"electrons_per_atom": 0.5, "centre_eV": -6.77, "lower_mark_eV": -10.3, "upper_mark_eV": -3.7}, "O 2p": {"electrons_per_atom": 4.6, "centre_eV": -3.88, "lower_mark_eV": -8.1, "upper_mark_eV": -1.1}, "N 2p": {"electrons_per_atom": 3.6, "centre_eV": -5.79, "lower_mark_eV": -9.7, "upper_mark_eV": -0.9}, "Cl 3p": {"electrons_per_atom": 5.7, "centre_eV": -1.03, "lower_mark_eV": -1.8, "upper_mark_eV": -0.8}}, "shares_within_0.3_eV_of_the_valence_band_top_percent": {"C 2p": 50, "N 2p": 36, "Cl 3p": 7, "O 2p": 5, "the rest": 1}, "shares_within_0.3_eV_of_the_conduction_band_bottom_percent": {"C 2p": 76, "N 2p": 18, "O 2p": 1, "the rest": 5}, "shares_of_the_highest_filled_state_percent": {"C 2p": 53, "N 2p": 32, "Cl 3p": 8, "O 2p": 6, "the rest": 1}, "shares_of_the_lowest_empty_state_percent": {"C 2p": 75, "N 2p": 19, "the rest": 6}}, "ground_state": {"method": "r²SCAN+rVV10", "program": "our DFT code", "energy_above_hull_meV_per_atom": 160, "magnetic_order": "none"}, "notes_on_the_results": {"notes": ["What a shell has below the lowest energy that is counted, as in the 2s bands of N, O and F, is left out, so its count can be short. That limit may run through a band here, so the marks and centres of H 1s may depend on it."]}, "run_times": {"this_property": ["Our DFT code, r²SCAN+rVV10 single point with density of states (36 atoms, 60 k-points, 630-point k-mesh for the density of states): 61 s on 16 vCPUs (AMD EPYC)."]}}